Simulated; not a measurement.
{"material": "amorphous SiO₂/largely crystalline HfO₂ with an oxide layer of 50% Ca and 50% Y", "family": "dipole layers between amorphous silica and largely crystalline hafnia", "design": {"dopant": "Ca", "codopant": "Y", "share": 50}, "added_cations_1e14_per_cm2": {"Ca": 3.63, "Y": 3.63}, "method": "Learned potentials made this structure. NEP89 quenched the two films, and PET-MAD relaxed them, and then, with every mass set to 25 u, melted the middle of the stack at 5000 K, held it at 3200 K for 4.5 ps, cooled it to 1400 K in 9 ps and then to 100 K, and relaxed it. r²SCAN at 500 eV (PAW, Γ point, dipole correction) then relaxed it for up to 12 steps, towards 0.12 eV/Å. Atoms tagged 0 stayed where the potentials put them, and those tagged 2 moved as one body. The undoped stacks' and crystalline oxides' values were calculated beforehand in the DFT code, with the same PAW files. A threshold shift is the vacuum step of a blank, which is the same stack with a layer of HfO₂, less this stack's.", "check_against_measurements": "This method missed its check: for six elements, differences between mean shifts were 0.32 V off, where 0.25 was allowed and predicting no change gives 0.44. That supports a large change's direction, and not its size. The other quantities are unchecked. No measured shift was compared for Ca. Measured with Y alone, in other stacks: −0.14 V for 0.1 nm of its oxide, and −0.22 V for 0.7 nm (Zheng et al., IEEE Transactions on Electron Devices, 2022).", "limits": "There is no silicon channel, gate metal or fixed charge, and the layer was put at the interface by hand. The potentials have no explicit long-range electrostatics. PET-MAD's energies favour large dipoles more than r²SCAN's do, so it probably exaggerates differences between layers. The slab's free faces can set its gap. The melt's height is fixed by an assumed volume for each oxide, which the added thickness mostly repeats.", "note": "This is one small glass. Its step scatters from glass to glass by 0.6 to 1.2 V, depending on the layer, so only the mean of many is a prediction. A state's shares are as the DFT code divides it among the atoms, and another division would give other shares.", "zero_of_the_shifts": "The blank only adds HfO₂ to HfO₂, which should shift nothing, yet its vacuum step lies 0.26 ± 0.05 V from that of the stack with no layer, for an unknown cause. So the zero of these shifts is unsure by about that much, and those from the blank were mostly more negative than the measured ones.", "threshold_shift_of_all_cells_V": {"mean": -0.735, "standard_error": 0.08, "cells": 128, "mean_from_the_stack_with_no_layer": -0.47}, "r2SCAN": {"vacuum_step_hafnia_less_silica_eV": -0.824, "slab_gap_eV": 3.11, "highest_filled_state_shares": {"Si": 0.05, "O": 0.94, "Hf": 0.0, "Ca": 0.01, "Y": 0.0}, "lowest_empty_state_shares": {"Si": 0.0, "O": 0.43, "Hf": 0.57, "Ca": 0.0, "Y": 0.0}, "threshold_shift_V": -0.337, "largest_force_left_eV_per_angstrom": 0.322, "dopants": {"Ca": {"effective_coordination_number": 4.7, "oxygen_bond_angstrom": 2.305, "share_of_its_oxygens_on_Si": 0.55, "share_of_its_oxygens_on_Hf": 0.55}, "Y": {"effective_coordination_number": 4.79, "oxygen_bond_angstrom": 2.231, "share_of_its_oxygens_on_Si": 0.65, "share_of_its_oxygens_on_Hf": 0.41}}, "Si_O_Si_bridges": 41, "oxygens_on_one_Si": 14, "O_O_bonds": 0}, "structure_from_the_learned_potentials": {"cell_angstrom": [10.5, 10.5, 30.0], "elements": "Si Si O O Si O Si O Si Si O O O O O O Si O O Si O O Si O O O O O Si O O O O Si O O Si Si O O Si O Si Si O O Si Si O O O O O O Si O O O O O O O Si O O Si O Si Si O O Si O O O O O O Hf O Hf O O O Hf O O O O O O O Hf O O Hf O O O Hf O Hf Hf Hf Hf O Hf O Hf Hf O Hf O O O O O Hf O O Hf Hf O O Hf Hf O O O O O O O O O Hf Hf O O O Hf O Hf Hf Ca Y O O Y O Y O O Y O Ca Ca O O Ca O O", "tags": "010100001110000111011110010011111110011000011100010101100011100111101110222111122111211111221222111121221221211221212112212121111211122211211112111111111111111111", "positions_angstrom": [[4.026, 0.804, 6.448], [9.278, 3.644, 10.775], [7.85, 9.579, 5.601], [6.431, 7.369, 10.213], [6.425, 9.243, 6.359], [7.815, 1.216, 8.815], [9.622, 6.257, 6.277], [5.628, 2.714, 9.095], [4.085, 8.704, 12.216], [1.053, 1.981, 11.296], [1.39, 3.397, 12.033], [0.784, 2.546, 5.756], [5.471, 4.987, 5.808], [0.204, 5.222, 5.576], [9.85, 6.064, 7.895], [4.189, 7.373, 8.727], [6.991, 2.218, 9.756], [2.16, 9.303, 9.192], [6.724, 6.075, 7.869], [5.618, 6.56, 9.095], [10.311, 4.732, 10.115], [3.323, 3.492, 10.245], [3.792, 4.418, 14.321], [9.876, 7.841, 5.93], [8.093, 5.905, 5.767], [3.169, 7.814, 11.123], [2.8, 4.302, 5.696], [1.184, 4.244, 7.769], [6.627, 6.975, 11.826], [6.531, 1.626, 11.19], [1.687, 6.451, 9.341], [1.964, 1.445, 10.055], [9.603, 1.861, 13.651], [4.555, 3.869, 9.359], [5.121, 5.264, 9.999], [3.598, 0.368, 7.981], [8.024, 10.09, 8.725], [2.749, 7.812, 9.486], [5.344, 7.762, 12.555], [4.524, 2.376, 6.291], [1.084, 0.961, 6.06], [5.212, 10.276, 5.975], [9.383, 9.387, 6.171], [8.355, 9.228, 11.81], [2.329, 5.073, 13.921], [1.12, 0.806, 12.386], [1.238, 4.073, 6.157], [2.177, 0.593, 8.77], [4.113, 4.438, 7.948], [3.501, 0.986, 14.56], [6.049, 7.687, 5.96], [8.097, 7.663, 12.089], [2.629, 0.649, 5.579], [8.368, 9.57, 10.212], [5.975, 0.556, 12.322], [6.734, 9.429, 7.961], [9.28, 9.691, 7.776], [1.032, 0.646, 7.647], [7.919, 3.525, 9.916], [10.055, 2.208, 10.668], [3.128, 8.878, 13.555], [10.432, 10.447, 5.478], [4.257, 4.004, 6.391], [7.104, 9.949, 12.484], [8.898, 4.116, 12.24], [10.363, 0.469, 13.413], [9.652, 9.716, 12.622], [0.467, 5.274, 8.789], [3.604, 9.912, 14.77], [4.621, 10.214, 11.836], [0.503, 10.401, 14.786], [6.55, 6.152, 6.274], [5.502, 9.796, 23.71], [7.968, 8.377, 22.367], [2.953, 9.92, 23.823], [4.87, 5.507, 14.888], [4.532, 3.007, 19.83], [7.792, 10.487, 16.472], [0.204, 4.548, 19.548], [10.476, 9.947, 23.866], [9.804, 1.373, 23.513], [3.917, 8.228, 18.053], [0.149, 8.282, 21.748], [5.461, 4.927, 21.778], [9.571, 4.71, 23.38], [0.584, 3.235, 15.688], [1.458, 4.922, 18.033], [6.692, 6.551, 20.124], [4.329, 0.843, 17.672], [0.196, 4.8, 21.684], [3.064, 6.577, 23.751], [7.992, 4.525, 22.196], [5.246, 1.217, 19.513], [0.568, 3.036, 23.66], [8.437, 6.403, 23.841], [6.724, 9.981, 22.14], [1.436, 0.984, 17.909], [0.204, 1.182, 21.774], [5.468, 8.263, 21.698], [1.549, 5.016, 15.985], [5.532, 1.321, 21.904], [5.198, 8.278, 19.672], [4.207, 8.259, 23.261], [1.897, 3.032, 22.134], [7.81, 9.92, 18.295], [2.72, 8.286, 21.847], [1.609, 9.983, 22.217], [3.948, 6.614, 20.029], [4.259, 1.073, 23.514], [0.43, 1.322, 19.598], [1.098, 6.595, 19.999], [9.629, 8.052, 23.418], [0.377, 6.463, 23.722], [6.629, 9.948, 20.121], [2.798, 4.824, 21.906], [8.973, 8.021, 18.491], [5.785, 1.763, 24.522], [2.619, 6.646, 18.396], [1.31, 8.379, 18.041], [8.655, 2.983, 24.222], [6.933, 6.351, 22.324], [5.094, 4.872, 19.755], [8.043, 0.893, 22.792], [6.937, 1.384, 18.5], [4.327, 4.96, 23.415], [7.638, 6.447, 18.283], [9.204, 5.264, 18.472], [4.095, 10.028, 19.864], [6.594, 4.465, 18.454], [3.483, 3.037, 23.584], [1.487, 9.984, 20.105], [2.557, 6.734, 16.33], [1.523, 2.987, 20.152], [5.556, 6.789, 23.698], [2.737, 1.168, 21.992], [1.691, 6.487, 22.153], [5.522, 4.554, 16.574], [9.523, 10.328, 19.369], [6.015, 4.316, 24.202], [3.464, 3.606, 15.714], [2.848, 9.983, 18.199], [6.479, 8.315, 18.077], [0.085, 8.476, 19.571], [6.844, 2.83, 23.282], [0.926, 8.193, 15.464], [10.427, 3.928, 13.695], [6.635, 3.099, 15.861], [9.691, 2.788, 19.17], [5.956, 0.956, 15.804], [4.178, 5.296, 17.933], [2.999, 4.951, 11.656], [0.086, 5.902, 15.102], [5.98, 1.429, 13.645], [1.803, 1.476, 15.779], [4.343, 3.824, 12.95], [8.224, 3.052, 17.569], [6.715, 3.559, 13.122], [6.774, 6.132, 16.519], [5.118, 9.507, 15.143], [4.987, 7.546, 16.063], [6.574, 5.502, 12.296], [2.655, 9.643, 16.094]]}, "structure_after_r2SCAN": {"cell_angstrom": [10.5, 10.5, 30.0], "elements": "Si Si O O Si O Si O Si Si O O O O O O Si O O Si O O Si O O O O O Si O O O O Si O O Si Si O O Si O Si Si O O Si Si O O O O O O Si O O O O O O O Si O O Si O Si Si O O Si O O O O O O Hf O Hf O O O Hf O O O O O O O Hf O O Hf O O O Hf O Hf Hf Hf Hf O Hf O Hf Hf O Hf O O O O O Hf O O Hf Hf O O Hf Hf O O O O O O O O O Hf Hf O O O Hf O Hf Hf Ca Y O O Y O Y O O Y O Ca Ca O O Ca O O", "tags": "010100001110000111011110010011111110011000011100010101100011100111101110222111122111211111221222111121221221211221212112212121111211122211211112111111111111111111", "positions_angstrom": [[4.026, 0.804, 6.448], [9.415, 3.533, 10.916], [7.85, 9.579, 5.601], [6.495, 7.406, 10.167], [6.425, 9.243, 6.359], [7.815, 1.216, 8.815], [9.622, 6.257, 6.277], [5.628, 2.714, 9.095], [4.21, 8.597, 12.283], [1.261, 1.925, 11.358], [1.572, 3.293, 12.217], [0.784, 2.546, 5.756], [5.471, 4.987, 5.808], [0.204, 5.222, 5.576], [9.85, 6.064, 7.895], [4.193, 7.393, 8.768], [6.979, 2.184, 9.802], [2.168, 9.327, 9.254], [6.724, 6.075, 7.869], [5.639, 6.588, 9.09], [10.342, 4.649, 10.123], [3.398, 3.547, 10.331], [4.232, 4.895, 14.38], [9.876, 7.841, 5.93], [8.093, 5.905, 5.767], [3.207, 7.805, 11.181], [2.8, 4.302, 5.696], [1.184, 4.244, 7.769], [6.765, 6.933, 11.74], [6.473, 1.576, 11.225], [1.674, 6.473, 9.367], [2.078, 1.539, 10.0], [10.298, 1.349, 14.131], [4.58, 3.901, 9.372], [5.175, 5.29, 9.984], [3.598, 0.368, 7.981], [8.024, 10.09, 8.725], [2.753, 7.825, 9.534], [5.44, 7.586, 12.518], [4.524, 2.376, 6.291], [1.084, 0.961, 6.06], [5.212, 10.276, 5.975], [9.383, 9.387, 6.171], [8.385, 9.265, 11.782], [2.78, 5.563, 14.005], [1.433, 0.605, 12.265], [1.238, 4.073, 6.157], [2.177, 0.593, 8.77], [4.113, 4.438, 7.948], [3.239, 0.858, 14.734], [6.049, 7.687, 5.96], [8.148, 7.718, 12.106], [2.629, 0.649, 5.579], [8.256, 9.562, 10.201], [6.036, 0.547, 12.448], [6.734, 9.429, 7.961], [9.28, 9.691, 7.776], [1.032, 0.646, 7.647], [7.99, 3.398, 10.147], [10.228, 2.121, 10.803], [3.351, 8.724, 13.688], [10.432, 10.447, 5.478], [4.257, 4.004, 6.391], [7.286, 10.06, 12.635], [9.153, 3.823, 12.47], [10.774, 0.032, 13.286], [9.824, 9.73, 12.268], [0.467, 5.274, 8.789], [3.702, 9.847, 14.918], [4.754, 10.11, 11.965], [0.778, 9.539, 14.447], [6.55, 6.152, 6.274], [5.807, 9.66, 24.008], [8.272, 8.24, 22.665], [3.257, 9.783, 24.121], [5.417, 5.803, 15.022], [4.818, 2.896, 20.145], [7.947, 10.641, 16.874], [0.553, 4.421, 19.837], [10.78, 9.811, 24.164], [10.108, 1.236, 23.811], [4.273, 8.087, 18.242], [0.451, 8.12, 22.042], [5.762, 4.802, 22.057], [9.875, 4.574, 23.678], [1.196, 2.893, 15.84], [1.746, 4.767, 18.26], [6.988, 6.465, 20.421], [4.756, 0.682, 17.915], [0.504, 4.66, 21.98], [3.368, 6.441, 24.048], [8.296, 4.388, 22.494], [5.513, 1.102, 19.863], [0.872, 2.9, 23.957], [8.741, 6.266, 24.139], [7.028, 9.845, 22.438], [1.682, 0.741, 18.093], [0.501, 1.076, 22.067], [5.737, 8.147, 21.984], [2.046, 4.65, 16.273], [5.836, 1.184, 22.202], [5.487, 8.159, 19.943], [4.512, 8.123, 23.559], [2.201, 2.896, 22.432], [8.094, 9.891, 18.661], [3.024, 8.15, 22.145], [1.913, 9.846, 22.514], [4.251, 6.49, 20.249], [4.563, 0.936, 23.812], [0.778, 1.195, 19.839], [1.435, 6.441, 20.278], [9.934, 7.915, 23.716], [0.681, 6.326, 24.02], [6.913, 9.778, 20.426], [3.102, 4.688, 22.204], [9.275, 7.978, 18.844], [6.089, 1.627, 24.819], [2.917, 6.528, 18.606], [1.703, 8.252, 18.408], [8.959, 2.846, 24.52], [7.238, 6.215, 22.621], [5.391, 4.758, 20.01], [8.347, 0.756, 23.09], [7.299, 1.344, 19.125], [4.631, 4.824, 23.713], [7.986, 6.399, 18.614], [9.494, 5.197, 18.936], [4.358, 9.887, 20.094], [6.871, 4.448, 18.685], [3.788, 2.9, 23.882], [1.783, 9.878, 20.424], [2.852, 6.505, 16.576], [1.852, 2.846, 20.444], [5.86, 6.652, 23.995], [3.042, 1.032, 22.29], [1.995, 6.35, 22.45], [5.848, 4.643, 16.747], [9.843, 10.246, 19.647], [6.32, 4.179, 24.499], [3.984, 3.912, 15.688], [3.18, 9.842, 18.365], [6.8, 8.272, 18.35], [0.433, 8.358, 19.875], [7.149, 2.693, 23.58], [1.629, 7.48, 14.943], [10.684, 3.596, 14.005], [6.87, 3.069, 16.191], [10.099, 2.671, 19.3], [6.115, 1.003, 15.997], [4.465, 5.1, 18.169], [3.056, 4.998, 11.754], [0.492, 5.384, 15.256], [5.975, 1.471, 13.748], [1.342, 0.773, 15.843], [4.622, 4.177, 12.996], [8.365, 2.921, 17.999], [6.822, 3.547, 12.964], [7.205, 6.141, 16.809], [5.275, 9.613, 15.202], [5.59, 7.738, 16.344], [6.938, 5.435, 12.056], [2.856, 9.377, 16.255]]}, "run_times": ["melt and quench of 2 cells with the learned potential PET-MAD, 64 runs (162 atoms): 2,284 to 5,014 s each on 4 vCPUs (AMD EPYC, Intel Xeon).", "r²SCAN relaxation, 128 runs (162 atoms): 101 to 951 s each on 16 vCPUs (AMD EPYC, Intel Xeon).", "HSE06 single point, 4 runs (162 atoms): 421 to 576 s each on 16 vCPUs (AMD EPYC)."]}